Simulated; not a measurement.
{"formula": "AuI", "space_group": "P4_2/ncm", "property": "Bader charges", "method": {"name": "r²SCAN+rVV10, with Bader's analysis of the density", "program": "our DFT code", "known_error": "In our tests on over 100 crystals, our DFT code's and VASP's mean charges of an element differed by 0.01 e in the median, and by about 0.3 e at most, in perchlorates, where our DFT code's match a calculation with all the electrons."}, "notes": ["A Bader charge is not an oxidation state: in a salt it's usually smaller, and in an alloy it also counts how the atoms share the space.", "Our own script averages the atoms' charges, and gives any maximum of the density on a bond between two like atoms of a non-metal or metalloid to those atoms.", "The values leave out spin–orbit coupling.", "The remaining notes are on the crystal's structure and ground state.", "In our tests on compounds of Rh, Ir, Pd, Pt or Au with oxygen or a halogen, the gap in r²SCAN+rVV10 was typically 30 to 50% narrower than HSE06's, which may itself be too wide.", "With spin–orbit coupling a gap in r²SCAN+rVV10 is usually too narrow, so it needn't be nearer the real one than the gap without."], "values": {"mean_charges_e": {"Au": 0.04, "I": -0.04}, "mean_basin_volumes_Å3": {"Au": 24.1, "I": 39.7}}, "structure": {"origin_choice": 2, "cell": {"a": 4.249, "c": 14.137}, "sites": [["Au", "4c", 0, 0, 0.5], ["I", "4e", 0.25, 0.25, 0.1528]], "relaxed_in": "r²SCAN+rVV10", "starting_structure": "a measured one from the Crystallography Open Database"}, "ground_state": {"method": "r²SCAN+rVV10", "program": "our DFT code", "energy_above_hull_meV_per_atom": 4, "magnetic_order": "none"}, "run_times": {"this_property": ["Our DFT code, r²SCAN+rVV10 single point with Bader charges (8 atoms, 144 k-points): 19 s on 4 vCPUs (AMD EPYC)."]}}